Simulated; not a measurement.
{"step": "Rh(CH2CHCHCH2)(Cp)* + O* → Rh(CH2CHCCH2)(Cp)* + OH*", "covered_by": "O*, 14 in the cell, or 7.9 a nm²", "abbreviations": {"Cp": "cyclopentadienyl, C5H5"}, "face": "Rh(211)", "about": "Part of a network of reactions for the thermal atomic layer deposition of Rh on itself. The slab was cut from the crystal at rev-vdW-DF2's lattice (a = 3.811 Å), and is 8.4 Å thick, with its lowest 50% of atoms held. It has (111) terraces three atoms wide, between (100) steps. In rev-vdW-DF2's tests of this slab with Cl, CO and an adatom, a finer k-mesh than the energies' moved an energy of adsorption by up to 0.02 eV (1.3%), a wider cell (where the site was the same) by 0.006 eV (0.4%), and more held layers by 0.03 eV (1.7%), where the percentages are of those energies' mean size. The clean slab has no moment in rev-vdW-DF2, but r²SCAN+rVV10 has a magnetic state that is 2 meV an atom lower, which isn't used.", "method": "Plane-wave PAW DFT in our DFT code. rev-vdW-DF2 made the structures and vibrations, from starts that learned potentials proposed, and r²SCAN+rVV10, optB88-vdW and RPBE are single points on those structures. optB88-vdW is close kin to rev-vdW-DF2, so their agreement shows little. RPBE has no dispersion, so it binds large fragments too weakly, to the slab and to each other. A star marks what is adsorbed. Energies are electronic, with no zero-point energy unless they say so. PET-MAD ran with D3 dispersion. The slab is Rh120, with its lowest 60 atoms held, in a cell of 1.78 nm² by 27.5 Å, with a dipole correction. Its k-mesh is 2×2 shifted for structures and 2×2 shifted for energies, which are extrapolated from a Gaussian smearing of 0.2 eV. Each energy had a search for lower electronic states. rev-vdW-DF2's also tested for a magnet, and the other methods have spin only where it found one. In a bond or a structure the slab's atoms are marked (s) and the layer's (l), and z is from the slab's highest atom under the layer alone. Atoms count as bonded within 1.22 times the sum of their covalent radii plus 0.1 Å, and hollows of different stacking aren't told apart. Wavenumbers are with the slab held still, so by the reduced mass the stretch of a bond to one of its atoms is too low, by up to about half where that atom is much the lighter. The layer is held still too, so the stretch of a heavy atom's bond to one of its light atoms can be several times too low. The layer's copies are spectators, and whatever the equation names is added to them. Every structure has that same count, which stay whole on the slab but are arranged anew, and its energy is taken against the layer alone, as its own search arranged it, which needn't be the lowest way. What is added can squeeze the spectators into the rest of a small cell, which can cost more than on a wide face at this coverage. Only a metal atom that is added, bare or in a complex, may bond to spectators, and not if one of its ligands is their like. Any other bond to one counts as another species, and so as another step. Whether such a layer would form, or last at a process's temperature, isn't tested here. Each reactant and product is at its lowest found, in a cell of its own with the whole layer. But Rh(CH2CHCHCH2)(Cp)* was sought by landing the free molecule, so a lower form may lie behind a barrier. A path may pass through such a form, and the values still count from the given one.", "the_layer_alone_in_rev-vdW-DF2": {"copies_by_their_bonds": {"O to 3 Rh": 13, "O to 2 Rh": 1}}, "search": "The learned potential PET-MAD began 18 scans and 40 guesses with the bonds half made, tried tops in 64 further arrangements of the spectators, and refined the lowest. A further search put DFT's top on the clean face among the spectators. DFT tried only the lowest few paths, and a lower one may exist. Moves between sites, of the spectators too, are taken to be faster than the step.", "known_errors": ["Against 15 barriers of small molecules on Ru, Rh, Ir and NiAl, derived from measurements (three are those of functionals that match molecular beams, one of them RPBE), the mean absolute error was 0.41 eV (46% of the mean size) in rev-vdW-DF2, 0.50 (55%) in r²SCAN+rVV10, 0.35 (39%) in optB88-vdW and 0.16 (18%) in RPBE. On average rev-vdW-DF2 put the 7 from the gas 0.56 eV (77%) too low, the 5 splittings on the surface 0.29 eV (31%) too low and the 3 recombinations 0.28 eV (22%) too high. In rev-vdW-DF2, 29 differences between them of over 0.2 eV (0.87 on average) were 58% off, and 86% had the right sign. So rev-vdW-DF2 missed our pass mark (0.2 eV and 25%, with differences under 50% off and 85% right in sign). RPBE met it. Trends between faces are barely tested. No measured case had a halogen, a precursor or a large ligand, or was on Mo or a silicide.", "In all 26 whole reactions that were checked against tabulated enthalpies (of metal halides, carbonyls and RuO₄), all four methods put the way from the gaseous precursor to the film too far uphill, by a mean 1.6 to 1.9 eV a molecule (47% to 57% of the mean size). Their spread doesn't show this error, and how it's shared among the steps is unknown.", "That check is of clean faces. Among spectators only two values were checked, water's binding among O on Ru and CO's barrier to burning among O on Rh (with 0.44 of a layer, against the measured 0.5), and the mean absolute error was 0.18 eV (20% of the mean size) in rev-vdW-DF2, 0.33 (37%) in r²SCAN+rVV10, 0.18 (21%) in optB88-vdW and 0.27 (30%) in RPBE. These are too few for a pass.", "A lower arrangement may exist. A fragment that is no step's reactant has seldom had such a start.", "Of 161 random states and tops on covered faces, a search twice as long from another seed found one lower by over 0.1 eV for 29 (18%), by 1.12 eV at most, and only a higher one for 25. It found one for 1 of the 2 that had none.", "In 14 random cases with no spin in the narrower cells, VASP's r²SCAN+rVV10 gave the saddles' heights over their two ends within 0.008 eV of this program's on average (1.0% of their mean size), and 0.04 eV at worst."], "outcome": "The top is a saddle that was converged on DFT's forces, with a negative curvature along its mode. DFT relaxations from its two sides gave the structures before and after it. Those could stop at 0.05 eV/Å, so either may be a shelf and no true minimum.", "top_above_the_reactants_eV": {"covered": {"rev-vdW-DF2": 1.58, "r²SCAN+rVV10": 1.59, "optB88-vdW": 1.76, "RPBE": 1.94, "range": "0.36 eV, 21% of their mean size (0.18 eV without RPBE)"}, "clean": {"rev-vdW-DF2": 1.23, "r²SCAN+rVV10": 1.28, "optB88-vdW": 1.33, "RPBE": 1.44}}, "rise_of_the_top_from_the_clean_face_eV": {"rev-vdW-DF2": 3.13, "r²SCAN+rVV10": 3.2, "optB88-vdW": 3.02, "RPBE": 3.55, "range": "0.53 eV, 16% of their mean size (0.18 eV without RPBE)", "signs": "agree"}, "rates": {"about": "By transition-state theory, at kT/h over the highest in free energy of the top and the two sides, with no tunnelling, diffusion or count of equivalent paths. Where two fragments meet, a constant is per site, and is to be multiplied by both coverages. The adsorbate's atoms vibrate harmonically on a rigid slab, with imaginary modes and those under 50 cm⁻¹ raised to that, which understates the entropy of what is loosely bound. They leave out the layer's own vibrations and the entropy of its arrangements. The products apart have no energy here, so no rise to them is counted.", "°C": [200, 300, 400], "forward": {"rev-vdW-DF2_zero_point_change_to_the_top_eV": -0.2, "rev-vdW-DF2_prefactor_over_the_top_at_300_°C_per_s": "1.1e+13", "log10_rate_constant_per_s": {"rev-vdW-DF2": [-1.8, 0.9, 2.7], "r²SCAN+rVV10": [-1.9, 0.8, 2.7], "optB88-vdW": [-3.6, -0.7, 1.4], "RPBE": [-5.5, -2.2, 0.1], "range": [3.7, 3.1, 2.6], "range_without_RPBE": [1.8, 1.6, 1.3]}}}, "in_rev-vdW-DF2": {"apart": {"Rh(CH2CHCHCH2)(Cp)*": "Rh to 5 Rh; C to 1 Rh (×5)", "O*": "O to 3 Rh"}, "along_the_path": {"before": {"eV_against_the_top_on_the_structures_mesh": -0.48, "parting_C7–H8_Å": 1.09, "forming_H8–O22_Å": 1.87, "bonded": "Rh to 5 Rh; C to 1 Rh (×4); C to 2 Rh; O to 2 Rh"}, "top": {"eV_against_the_top_on_the_structures_mesh": 0.0, "parting_C7–H8_Å": 1.36, "forming_H8–O22_Å": 1.2, "bonded": "Rh to 5 Rh; C to 1 Rh (×4); C to 2 Rh; O to 2 Rh"}, "after": {"eV_against_the_top_on_the_structures_mesh": -0.75, "parting_C7–H8_Å": 2.3, "forming_H8–O22_Å": 0.98, "bonded": "Rh to 5 Rh; C to 1 Rh (×4); C to 2 Rh; O to 2 Rh"}}, "at_the_top": {"bonds_to_the_slab_Å": {"Rh1–Rh(s)": [2.62, 2.64, 2.64, 2.65, 2.67], "C2–Rh(s)": [2.16], "C5–Rh(s)": [2.31], "C7–Rh(s)": [2.07], "C12–Rh(s)": [2.14], "C14–Rh(s)": [2.46, 2.49], "O22–Rh(s)": [1.98, 2.0]}, "own_bonds_Å": {"C2–C5": 1.45, "C5–C7": 1.43, "C7–H8": 1.36, "Rh1–C9": 2.14, "C7–C9": 1.44, "C12–C14": 1.46, "C14–C16": 1.43, "Rh1–C18": 2.31, "C16–C18": 1.41, "Rh1–C20": 2.17, "C12–C20": 1.47, "C18–C20": 1.45, "H8–O22": 1.2}, "bader_charge_e": -0.32, "bader_charges_e": {"Rh1": 0.25, "C2": -0.09, "C5": -0.06, "C7": -0.24, "C9": -0.1, "C12": -0.1, "C14": -0.13, "C16": -0.01, "C18": -0.09, "C20": -0.09, "O22": -0.8}, "work_function_eV": {"the_layer_alone": 5.82, "with_it": 5.17}, "wavenumbers_cm-1": "1330i 60 81 103 130 151 170 177 189 197 220 282 286 319 322 352 393 413 438 504 540 556 596 618 654 729 743 746 777 796 818 860 861 869 901 946 956 959 970 1019 1029 1034 1048 1065 1069 1136 1232 1272 1285 1296 1301 1352 1368 1378 1383 1418 2909 2976 2980 3001 3063 3077 3089 3100 3121 3141", "to_the_nearest_spectators_Å": ["H11–O(l) 1.99", "H15–O(l) 2.29", "H6–O(l) 2.34"], "structure_Å": "Rh1 0.00 0.00 0.57; C2 2.30 4.57 1.78; H3 2.27 5.56 2.24; H4 2.89 3.83 2.32; C5 1.05 4.12 1.20; H6 0.28 4.89 1.05; C7 0.63 2.77 1.04; H8 -0.73 2.75 0.95; C9 0.82 1.55 1.79; H10 0.26 1.58 2.74; H11 1.85 1.19 1.94; C12 -2.06 -1.68 1.91; H13 -3.12 -1.60 2.14; C14 -1.33 -2.94 1.87; H15 -1.80 -3.89 2.11; C16 0.04 -2.66 2.17; H17 0.84 -3.40 2.19; C18 0.19 -1.29 2.47; H19 1.08 -0.87 2.94; C20 -1.09 -0.65 2.33; H21 -1.42 0.25 2.85; O22 -1.91 2.53 1.02; Rh(s) -0.25 1.33 -1.70; Rh(s) 0.29 -1.29 -1.76; Rh(s) 2.12 0.42 -0.95; Rh(s) -2.34 1.00 -0.19; Rh(s) -1.85 -1.68 -0.22; Rh(s) 3.41 4.85 -0.06; Rh(s) 1.49 3.10 -0.82; Rh(s) -1.42 -4.24 -0.22; Rh(s) -2.84 3.77 -0.21; O(l) 3.28 0.63 0.68; O(l) -2.24 -5.71 0.79; O(l) 1.04 7.03 0.51"}}, "notes": ["Some of the clean face's values are from a cell of another width.", "The two faces' tops are bound in unlike ways, so their difference includes a change of path."], "run_times": ["a search for a fragment's layers with the learned potential PET-MAD (160 atoms): 5,590 s on 16 vCPUs (Intel Xeon).", "anneals by molecular dynamics, and relaxations with a learned potential, and not DFT (134 atoms): 45 s on one shared H100.", "relaxations with a learned potential, and not DFT (134 atoms): 1 s on one shared H100.", "rev-vdW-DF2 relaxation of a slab in our DFT code, 5 runs (134 atoms): 206 to 1,100 s each on 16 vCPUs (AMD EPYC, Intel Xeon).", "rev-vdW-DF2 single point on a slab in our DFT code, with a search for lower electronic states, 4 runs (134 to 156 atoms): 84 to 1,069 s each on 16 vCPUs (AMD EPYC, Intel Xeon).", "a search for a fragment's poses with the learned potential PET-MAD (141 atoms): 1,648 s on 16 vCPUs (AMD EPYC).", "a search for a step's saddles with the learned potential PET-MAD, 3 runs (142 to 156 atoms): 689 to 2,228 s each on 16 vCPUs (AMD EPYC, Intel Xeon).", "a search for a fragment's poses among spectators with the learned potential PET-MAD (155 atoms): 2,344 s on 16 vCPUs (AMD EPYC).", "rev-vdW-DF2 search for a saddle and its ends in our DFT code, with the learned potential PET-MAD choosing the steps, 2 runs (156 atoms): 3,357 to 3,585 s each on 16 vCPUs (AMD EPYC, Intel Xeon).", "r²SCAN+rVV10 single point on a slab in our DFT code, with a search for lower electronic states, 2 runs (134 to 156 atoms): 318 to 945 s each on 16 vCPUs (AMD EPYC, Intel Xeon).", "optB88-vdW single point on a slab in our DFT code, with a search for lower electronic states, 2 runs (134 to 156 atoms): 98 to 111 s each on 16 vCPUs (AMD EPYC).", "RPBE single point on a slab in our DFT code, with a search for lower electronic states, 2 runs (134 to 156 atoms): 69 to 183 s each on 16 vCPUs (AMD EPYC, Intel Xeon).", "rev-vdW-DF2 force constants of an adsorbate by finite differences in our DFT code, 4 runs (156 atoms): 1,829 to 2,773 s each on 16 vCPUs (AMD EPYC, Intel Xeon)."]}